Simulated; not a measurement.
{"formula": "Yb5Re2O12", "space_group": "C2/m", "property": "orbital make-up of the electronic states", "method": {"name": "r²SCAN, with Löwdin's projections of the states", "program": "our DFT code", "known_error": "In our tests on 61 crystals, our DFT code and VASP agreed within 0.05 eV on a centre and 1 point on a share nine times in ten, but another choice of orbitals often changes a share by 10 to 60% of itself, and typically moves a centre by 0.1 eV, or by 0.3 for an early metal's d and 0.7 for a metal's p."}, "notes": ["Our DFT code projects the states on free atoms' orbitals, made orthogonal by Löwdin's method, and our own script averages over energy, so counts and shares are approximate.", "A shell's centre is the mean energy of the middle 80% of its filled states, over all its element's atoms, and its marks are the means around their 10% and 90% points. Its count includes its share of the bonds, so a formally empty shell has one too.", "What a shell has below the lowest energy that is counted, as in the 2s bands of N, O and F, is left out, so its count can be short.", "Energies are from the Fermi level, and states are counted down to −12 eV. A shell may have gaps between its marks, so its centre is a mean and needn't be a level. Weight in a distant band can pull a mark far out, and the centre too.", "Densities of states are of both spins, and are converged to about 5%, except beside narrow peaks and in dips. Those at the Fermi level are averaged over about 0.1 eV, so beside a steep edge they take in its tail.", "The rest of the states lies in shells that aren't named, such as most elements' outer s, or in no orbital, as between the atoms. Most metals' empty p shells aren't projected on, so their neighbours' counts and shares take in part of that weight.", "The d shell of Yb is wide enough to take in part of the neighbours' states, so its weight in the filled states and at the Fermi level can be too high.", "These states are calculated without spin–orbit coupling, which would split Re 5d and Yb 4f.", "The remaining notes are on the crystal's structure and ground state.", "r²SCAN binds trivalent Yb too weakly, by about 0.6 eV for each Yb atom beyond its usual error, and divalent YbCl₂ by 0.4, in our tests against measurement. It also puts Yb's filled 4f levels too high, which narrows the gap of a compound of divalent Yb or closes it.", "r²SCAN can give a metal moments that are too large, or that the real one lacks, and can choose the wrong order."], "caution": "The crystal's structure or ground state is in some doubt; see the notes after the results.", "structure": {"cell": {"a": 12.239, "b": 5.577, "c": 7.462, "beta": 108.13}, "sites": [["Yb", "2a", 0, 0, 0], ["Yb", "4i", 0.3034, 0, 0.1381], ["Yb", "4i", 0.3164, 0, 0.6816], ["Re", "4h", 0, 0.2151, 0.5], ["O", "4i", -0.0001, 0, 0.7065], ["O", "4i", 0.4981, 0, 0.3224], ["O", "8j", 0.1539, 0.2519, 0.0736], ["O", "8j", 0.1626, 0.2501, 0.5816]], "relaxed_in": "r²SCAN", "starting_structure": "a calculated one from the Alexandria database"}, "values": {"filled_shells": {"Yb 5d": {"electrons_per_atom": 1.1, "centre_eV": -4.34, "lower_mark_eV": -6.9, "upper_mark_eV": -2.4}, "Yb 4f": {"electrons_per_atom": 13.2, "centre_eV": -1.75, "lower_mark_eV": -2.8, "upper_mark_eV": -0.9}, "Re 5d": {"electrons_per_atom": 4.4, "centre_eV": -5.52, "lower_mark_eV": -8.1, "upper_mark_eV": -0.8}, "O 2p": {"electrons_per_atom": 4.9, "centre_eV": -4.3, "lower_mark_eV": -7.1, "upper_mark_eV": -2.3}}, "states_at_the_fermi_level_per_eV_per_atom": 0.56, "mean_states_per_eV_per_atom_in_ranges_from_the_fermi_level": {"−1.5 to 0 eV": 0.74, "−0.3 to 0 eV": 0.49, "0 to 0.3 eV": 0.67, "0 to 1.5 eV": 0.3}, "shares_at_the_fermi_level_percent": {"Yb 4f": 85, "O 2p": 7, "Re 5d": 6, "Yb 5d": 1, "the rest": 1}, "states_at_the_fermi_level_per_eV_per_atom_of_its_element": {"Yb 5d": 0.023, "Yb 4f": 1.79, "Re 5d": 0.34, "O 2p": 0.06}}, "ground_state": {"method": "r²SCAN", "program": "our DFT code", "energy_above_hull_meV_per_atom": 0, "magnetic_order": "ferromagnetic", "kind_of_order_is_decided_in_this_method": false}, "notes_on_the_results": {"notes": ["Within 1.5 eV of the Fermi level the density of states, per eV and atom and averaged over about 0.1 eV, is highest (2.63) at −1.00 eV. It stays above half of that from −1.13 to −0.83 eV. Within 1.5 eV of the Fermi level it is lowest (0.012) at −0.50 eV.", "The remaining notes are on the crystal's structure and ground state.", "The magnetic order is undecided, since the lowest states are too close to rank with confidence.", "With an open 4f shell on Yb, the crystal may really have a gap: in our tests r²SCAN left none in NaYbS₂, to which HSE06 gave 2.2 eV."]}, "run_times": {"this_property": ["Our DFT code, r²SCAN single point with density of states (19 atoms, 245 k-points, 1,690-point k-mesh for the density of states, spin-polarised): 16 min on 16 vCPUs (Intel Xeon)."]}}